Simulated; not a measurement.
{"formula": "BaMn2P2", "space_group": "I4/mmm", "property": "the elastic constants, and the bulk, shear and Young's moduli", "method": {"name": "small strains, starting from the crystal as relaxed in r²SCAN+D4", "program": "our DFT code", "run_in": "r²SCAN+D4", "as_run": ["Our DFT code strained the relaxed crystal, in r²SCAN+D4."], "in_general": "The cell is strained slightly along each independent direction, its atoms are relaxed, and the elastic constants are read from the stresses, in the ground state's own method and magnetic order. The moduli are Hill's means for a dense polycrystal at 0 K. They say how a perfect crystal gives at first, and nothing of when it yields or breaks. Our DFT code, VASP or ABINIT gives the forces and stresses, and our own scripts fit the constants to them. Outside our DFT code they also relax the atoms, and they correct VASP's stress for its cutoff."}, "notes": ["Our DFT code strained the relaxed crystal, in r²SCAN+D4."], "values": {"bulk_modulus_in_GPa": 56, "shear_modulus_in_GPa": 38, "Young's_modulus_in_GPa": 92}, "structure": {"cell": {"a": 4.02, "c": 13.009}, "sites": [["Ba", "2a", 0, 0, 0], ["Mn", "4d", 0, 0.5, 0.25], ["P", "4e", 0, 0, 0.3549]], "relaxed_in": "r²SCAN+D4", "starting_structure": "a measured one from the Crystallography Open Database"}, "notes_on_the_results": {"notes": ["Elastic constants in GPa (atoms relaxed under strains of about 1%, x along a and y in the plane of a and b): C₁₁ = 128, C₁₂ = 15.4, C₁₃ = 32.0, C₃₃ = 92.8, C₄₄ = 30.6, C₆₆ = 42.9.", "A polycrystal, by Hill's mean: bulk modulus 56.2 GPa, shear modulus 37.7 GPa, Young's modulus 92.4 GPa, Poisson's ratio 0.23.", "A scan of these strained cells with the program dftd4 found no sharp step in D4."]}, "run_times": {"this_calculation": ["Our DFT code, r²SCAN+D4 relaxation in a fixed cell for the elastic constants, 5 runs (5 atoms, 17×17×17 k-mesh, spin-polarised): from 47 s (2 steps) to 5.5 min (5 steps) on 16 vCPUs (AMD EPYC), summing to 14 min.", "dftd4, D4 dispersion coefficients under strain (5 atoms): 1 s on 4 vCPUs (AMD EPYC).", "Together these used 3.8 vCPU-hours."]}}